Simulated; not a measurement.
{"formula": "Zr2Nb3W", "space_group": "R-3m", "property": "relaxed structure and formation energy", "method": {"name": "r²SCAN", "program": "dft", "known_error": "On alloys and other crystals with few anions or none in our tests, it missed measured formation enthalpies by 0.05 eV per atom and volumes by 1.5% on average. Its competing phases and elements may have used any of our builds. Put on one zero, their energies agreed within 0.13 meV per atom in nine of ten, but about one magnetic run in fifty ended in another state."}, "notes": ["A learned potential took the relaxation's first steps, and DFT finished it. No distortion of lower symmetry was looked for, except any that an order of spins or orbitals brings, so the crystal may be unstable against one.", "The values with spin–orbit coupling rest on a further run, with no atom moved. All the others leave it out.", "The hull is built from a list of measured and predicted phases of these elements, in the same method. Most of those were relaxed by a learned potential and then loosely by DFT, which in a few left the potential's cell as it was.", "In our tests the cohesive energies of 22 transition metals missed by 0.4 eV per atom on average, and a compound carries its elements' errors in proportion.", "The states at the Fermi level are averaged over about 0.1 eV.", "The formation energy is relative to ω-Zr (lower in r²SCAN than its usual form), bcc Nb and bcc W.", "Our list of phases has no other structure of this formula, so none was compared."], "values": {"formation_energy_eV_per_atom": 0.02, "energy_above_hull_meV_per_atom": 54, "cohesive_energy_eV_per_atom": 6.42, "band_gap_eV": 0.0, "states_at_fermi_level_per_eV_per_atom": 1.53, "unenhanced_sommerfeld_coefficient_mJ_per_K2_per_mol_of_atoms": 3.62, "density_g_per_cm3": 9.06, "volume_Å3_per_atom": 19.7, "magnetic_order": "none", "formation_energy_with_spin_orbit_eV_per_atom": 0.024, "band_gap_with_spin_orbit_eV": 0.0, "states_at_fermi_level_with_spin_orbit_per_eV_per_atom": 1.52, "dimensions_of_bonding": 3, "is_polar": false, "nearest_neighbours_Å": {"Nb–W": 2.74, "Zr–Nb": 3.19}, "neighbours": {"Zr": "9 Nb (3 at 3.19 and 6 at 3.24 Å), 3 W at 3.25 Å and 4 Zr (1 at 3.35 and 3 at 3.38 Å)", "Nb": "2 W at 2.74 Å, 4 Nb at 2.77 Å and 6 Zr (2 at 3.19 and 4 at 3.24 Å) [icosahedron]", "W": "6 Nb at 2.74 Å and 6 Zr at 3.25 Å [icosahedron]"}, "lowest_mixture_of_other_formulas": [{"formula": "Nb", "share_of_atoms": 0.5}, {"formula": "ZrW2", "space_group": "Fd-3m", "share_of_atoms": 0.25, "formation_energy_eV_per_atom": -0.135, "structure_is_from": "the Materials Project"}, {"formula": "Zr", "share_of_atoms": 0.25}], "energy_above_that_mixture_meV_per_atom": 54}, "structure": {"cell": {"a": 5.547, "c": 13.311}, "sites": [["Zr", "6c", 0, 0, 0.3743], ["Nb", "9d", 0.5, 0, 0.5], ["W", "3a", 0, 0, 0]], "relaxed_in": "r²SCAN", "before_relaxation": {"source": "a guess, made by putting other elements into another crystal's structure, and relaxing or resizing it with learned potentials", "space_group": "R-3m", "cell": {"a": 5.585, "c": 13.195}, "sites": [["Zr", "6c", 0, 0, 0.3746], ["Nb", "9d", 0.5, 0, 0.5], ["W", "3a", 0, 0, 0]]}}, "notes_on_the_results": {"notes": ["The relaxed crystal is itself among the listed phases, one built by analogy with a form of Zr₂V₃W.", "No lower state came from starting with parallel or opposed spins. The first, coarse run had moments, which died in the relaxation."]}, "run_times": {"relaxation_and_ground_state": ["The learned potential PET-MAD, first guess at the structure, which DFT may not use (6 atoms): 16 s on 4 vCPUs (AMD EPYC).", "r²SCAN single point, 16 runs: from 7 s (6 atoms, 7×7×7 k-mesh, light settings) to 32 s (6 atoms, 7×7×7 k-mesh, spin-polarised, light settings) on 4 vCPUs (AMD EPYC), summing to 4.3 min.", "r²SCAN single point, 2 runs (12 atoms, 200 k-points, spin-polarised, light settings): 14 s each on 16 vCPUs (AMD EPYC).", "r²SCAN relaxation, 2 runs (6 atoms, 7×7×7 k-mesh, spin-polarised, 5 steps): 10 to 13 s each on 16 vCPUs (AMD EPYC).", "r²SCAN single point with band energies (6 atoms, 7×7×7 k-mesh, bands at 189 k-points): 15 s on 4 vCPUs (AMD EPYC).", "r²SCAN single point with density of states (6 atoms, 243 k-points, 1,944-point k-mesh for the density of states): 16 s on 4 vCPUs (AMD EPYC).", "r²SCAN+SOC single point with density of states (6 atoms, 243 k-points, 1,944-point k-mesh for the density of states): 18 s on 16 vCPUs (AMD EPYC).", "Together these used 39 vCPU-minutes."]}}